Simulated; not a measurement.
{"formula": "CaPuIrO6", "space_group": "P-31c", "property": "band gap", "method": {"name": "HSE06, without phonons or spin–orbit coupling", "program": "dft", "known_error": "We have no test on such magnets, and in our tests on four magnetic dioxides of actinides HSE06 missed the measured gap by 0.3 eV on average."}, "notes": ["HSE06's band edges were sought on its k-mesh, at points where the ground state's bands lie at or near their edges, and where its own levels pointed to a narrower gap. So a place that symmetry doesn't fix is usually taken from those bands, and is only rough.", "HSE06 with spin–orbit coupling isn't set up here for magnets.", "Spin–orbit coupling, which is left out, splits a partly filled f shell, and may change this gap markedly.", "Coordinates of k are in the reciprocal axes of the conventional cell.", "The remaining notes are on the crystal's structure and ground state.", "A partly filled 5f shell has several states in r²SCAN, and a calculation can end in one that is up to 0.1 eV per atom above the lowest, with another gap and another ranking of the magnetic orders.", "r²SCAN puts the filled 5f levels of plutonium too high and the empty ones too low, so the real gap may be much wider than r²SCAN's, as it was by 1.5 to 2 eV in our tests of three dioxides.", "The magnetic orders were compared without spin–orbit coupling, which is strong on Ir, and can change which is lowest.", "r²SCAN can choose the wrong magnetic order, or give one to a crystal that really has none."], "caution": "Some of these results are doubtful; see the notes after them.", "structure": {"cell": {"a": 5.299, "c": 10.197}, "sites": [["Ca", "2b", 0, 0, 0], ["Pu", "2c", "1/3", "2/3", 0.25], ["Ir", "2d", "2/3", "1/3", 0.25], ["O", "12i", 0.0203, 0.3636, 0.6411]], "relaxed_in": "r²SCAN", "starting_structure": "a calculated one from the Alexandria database"}, "values": {"band_gap_eV": 0.96, "gap_type": "direct", "valence_top_at": "near k = (0.66, −0.33, 0.3)", "conduction_bottom_at": "near k = (0.66, −0.33, 0.3)", "least_direct_gap_eV": 0.96, "band_gap_with_spin_orbit_eV": null}, "ground_state": {"method": "r²SCAN", "program": "dft", "energy_above_hull_meV_per_atom": 85, "band_gap_eV": 0.19, "band_gap_with_spin_orbit_eV": 0.0, "magnetic_order": "antiferromagnetic"}, "notes_on_the_results": {"notes": ["The valence bands are as high at a point near k = (0.66, −0.33, 0.47), to within 0.01 eV.", "HSE06 can hold up moments and open a false gap in a compound of a 4d or 5d metal that is really a metal, as many ruthenates and molybdates are.", "The remaining notes are on the crystal's structure and ground state.", "The ground state's moments on plutonium are the spins alone, without the orbital moments that spin–orbit coupling brings. The real moments on plutonium, and their order, may be quite different, or they may vanish."]}, "run_times": {"this_property": ["HSE06 single point with band energies, 2 runs (18 atoms, 32 k-points, spin-polarised): 2.7 min (bands at 2 k-points) and 4.4 min (bands at 11 k-points) on 16 vCPUs (AMD EPYC).", "PBEsol+U single point, 10 runs (18 atoms, 12 k-points, spin-polarised): 20 s to 5.8 min each on 4 vCPUs (Intel Xeon), summing to 20 min.", "PBEsol+U search for the lowest filling of the orbitals (18 atoms, 12 k-points, spin-polarised, light settings): 7.7 min on 4 vCPUs (Intel Xeon).", "HSE06 single point with band energies, with its SCF unconverged, 2 runs (18 atoms, 32 k-points, bands at 2 k-points, spin-polarised): 4.9 to 5.6 min each on 16 vCPUs (Intel Xeon).", "Together these used 6.5 vCPU-hours."]}}